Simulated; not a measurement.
{"formula": "TlCeBr4", "space_group": "C2/c", "property": "electric field gradients and quadrupole couplings", "method": {"name": "r²SCAN+U (U = 1 eV on Ce)", "program": "dft", "known_error": "In our tests on 74 crystals, none a known magnet or with a U, 83 quadrupole couplings lay typically 10% from the measured ones, but small ones can be far off, and in four salts with nearly degenerate d orbitals Fe's Mössbauer splittings were mostly 1.6 to 3 times too large."}, "notes": ["The gradients are for atoms at rest. Vzz is the tensor's principal value of largest size. A coupling is the size of eQVzz/h, for the isotope's tabulated quadrupole moment Q (Stone, IAEA, INDC(NDS)-0833, 2021). A site's number counts its element's sites in the structure's order.", "Spin–orbit coupling is left out, which can move the gradients at and beside Tl and Ce. In our tests it moved some heavy elements' by next to nothing, and Bi's in Bi₂Se₃ by over half.", "We haven't compared a gradient at Tl with measurement, so the known error doesn't cover it.", "The gradients are those of the magnetic state, whose order, uneven filling of the orbitals or slight distortion can give a site a gradient or an asymmetry that the structure's symmetry forbids. Where it makes a site's atoms differ, the largest is given. An NQR line leaves out the hyperfine field of that order, which would split it.", "The remaining notes are on the crystal's structure and ground state.", "In our tests on UO₂, CeO₂ and CeF₃, the gap in r²SCAN+U was about 1 to 3 eV too narrow (against the measured gaps in Chen and Kaltsoyannis, J. Phys. Chem. C 126, 11426, 2022; Lukens et al., Chemical Science, 2023; and Itoh et al., Journal of Luminescence, 2009).", "r²SCAN+U can choose the wrong magnetic order, or give one to a crystal that really has none."], "caution": "Some of these results are doubtful; see the notes after them.", "structure": {"cell": {"a": 9.984, "b": 15.615, "c": 7.391, "beta": 127.32}, "sites": [["Tl", "4e", 0, 0.144, 0.25], ["Ce", "4e", 0, 0.5884, 0.25], ["Br", "8f", 0.1609, 0.2831, 0.6715], ["Br", "8f", 0.2266, 0.465, 0.2327]], "relaxed_in": "r²SCAN+U (U = 1 eV on Ce)", "starting_structure": "a calculated one from the Alexandria database"}, "values": {"sites": {"Tl": {"Vzz_1e21_V_per_m2": -5.04, "asymmetry": 0.0}, "Ce": {"Vzz_1e21_V_per_m2": null}, "Br1": {"Vzz_1e21_V_per_m2": -6.79, "asymmetry": 0.91, "Vzz_axis": "at 82° to its shortest bond (to Ce)", "isotope": "79Br", "quadrupole_coupling_size_MHz": 50.7, "highest_NQR_line_MHz": 28.6}, "Br2": {"Vzz_1e21_V_per_m2": -8.05, "asymmetry": 0.33, "Vzz_axis": "at 89° to its shortest bond (to Ce)", "isotope": "79Br", "quadrupole_coupling_size_MHz": 60.1, "highest_NQR_line_MHz": 30.6}}}, "ground_state": {"method": "r²SCAN+U", "program": "dft", "energy_above_hull_meV_per_atom": 49, "magnetic_order": "ferromagnetic", "kind_of_order_is_decided_in_this_method": false}, "notes_on_the_results": {"notes": ["In 10²¹ V/m², Vzz comes out as +6.15 (asymmetry 0.65) at Ce. That isn't given as a value, since the f shell may be partly filled, and this calculation can't be relied on for which of its orbitals are filled.", "By Löwdin's projections, Br1's p orbital along the axis of Vzz holds 1.87 electrons, and the two across it 1.76 each on average; Br2's p orbital along the axis of Vzz holds 1.86 electrons, and the two across it 1.77 each on average. These counts move charge from anions to cations, so they compare only between sites with like neighbours, and to about 0.03 electron. In our tests an imbalance of under 0.2 electron followed the gradient poorly.", "Where the asymmetry is near 1, Vzz's sign and axis say little.", "The remaining notes are on the crystal's structure and ground state.", "The magnetic order is undecided, since the lowest states are too close to rank with confidence.", "The electrons with a U may settle in several states, and this is the lowest that a search found in this cell."]}, "run_times": {"this_property": ["r²SCAN+U single point with electric field gradients (12 atoms, 90 k-points, spin-polarised): 61 s on 16 vCPUs (Intel Xeon).", "r²SCAN+U single point (12 atoms, 90 k-points, spin-polarised): 1.7 min on 16 vCPUs (Intel Xeon).", "Together these used 43 vCPU-minutes."]}}